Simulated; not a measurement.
{"material": "amorphous Ni₃₄Zr₂₅Ti₂₄P₁₇", "nominal_atomic_percent": {"Ni": 34.0, "P": 17.0, "Ti": 24.0, "Zr": 25.0}, "how_its_cells_were_made": "The learned potential PET-MAD-S 1.6 cooled 6 melts of about 100 atoms (starting temperature 2200 to 2400 K) at 24 to 27 K/ps, with its pressure corrected to DFT's, to 45% of their starting temperature, and then to 300 K in a few ps. VASP, in r²SCAN at one k-point, without spin, then relaxed each glass's atoms and volume at 0 K. So fast a quench leaves more disorder than a real glass has, and the composition may really crystallise or unmix.", "cell": "Number 1 of 6. One cell's values scatter about the glass's.", "atoms_in_the_cell": {"Ni": 33, "P": 16, "Ti": 23, "Zr": 24}, "structure": {"method": "A learned potential's quench, relaxed in r²SCAN by VASP.", "cubic_cell_side_angstrom": 11.366, "positions_angstrom": {"Ni": [[4.45, 7.28, 7.99], [4.54, 10.21, 3.88], [5.45, 2.9, 3.06], [6.21, 0.62, 2.1], [8.94, 9.59, 10.62], [1.57, 1.12, 8.48], [6.68, 9.61, 2.09], [9.93, 3.44, 7.1], [5.54, 4.91, 1.18], [3.48, 5.59, 3.15], [3.76, 0.14, 9.65], [0.82, 3.26, 1.34], [7.64, 5.5, 2.19], [10.57, 0.78, 7.55], [10.33, 9.53, 3.76], [6.59, 7.21, 5.12], [0.55, 8.54, 5.42], [1.98, 4.67, 6.46], [2.0, 7.18, 7.22], [4.4, 3.85, 7.15], [0.04, 1.25, 0.37], [5.42, 8.0, 10.02], [6.22, 5.24, 6.83], [1.96, 1.04, 1.85], [4.01, 1.23, 0.47], [1.15, 11.12, 6.21], [2.02, 1.45, 4.44], [9.1, 9.14, 1.55], [8.28, 5.56, 7.97], [0.63, 3.74, 8.58], [2.92, 8.08, 3.59], [6.25, 0.87, 4.52], [9.95, 10.69, 5.76]], "P": [[10.17, 3.29, 4.82], [10.45, 6.89, 4.65], [6.44, 0.85, 6.94], [1.46, 5.28, 2.09], [7.33, 8.79, 9.5], [9.99, 2.89, 1.06], [0.68, 7.17, 9.13], [9.89, 4.61, 9.03], [7.54, 1.76, 10.06], [5.17, 8.58, 0.7], [2.55, 10.58, 8.09], [9.63, 6.8, 0.73], [10.58, 10.94, 10.28], [2.58, 2.95, 7.88], [1.85, 9.06, 0.88], [4.18, 4.15, 10.92]], "Ti": [[3.25, 3.42, 1.8], [0.66, 2.3, 6.34], [11.23, 8.58, 10.94], [8.71, 1.46, 5.82], [8.39, 10.93, 3.38], [9.26, 8.51, 6.18], [2.19, 2.53, 10.57], [4.04, 1.11, 3.26], [11.12, 10.4, 1.53], [6.19, 3.01, 5.6], [5.28, 10.12, 8.15], [7.69, 3.07, 7.99], [1.24, 3.59, 3.93], [5.91, 5.14, 3.66], [3.6, 3.54, 4.87], [1.65, 11.09, 10.78], [5.99, 2.52, 0.56], [6.86, 7.66, 7.45], [7.28, 7.46, 0.42], [5.25, 7.88, 3.1], [9.37, 7.18, 9.38], [1.55, 6.3, 4.62], [3.8, 10.38, 1.44]], "Zr": [[8.33, 10.94, 8.35], [11.1, 5.93, 7.03], [3.33, 6.74, 0.79], [8.33, 4.37, 11.18], [0.26, 7.66, 2.35], [10.3, 2.14, 9.66], [8.68, 0.61, 0.7], [7.99, 2.72, 3.03], [0.1, 9.54, 8.03], [10.23, 4.95, 2.73], [6.05, 10.83, 10.87], [3.26, 9.1, 6.07], [5.05, 2.27, 9.1], [2.93, 8.6, 9.68], [1.67, 10.37, 3.73], [2.8, 5.37, 8.99], [4.21, 6.28, 5.75], [3.78, 0.91, 6.41], [10.83, 1.32, 3.21], [8.38, 5.17, 5.39], [6.64, 9.89, 5.47], [5.94, 5.53, 9.53], [0.22, 5.28, 11.02], [8.32, 7.66, 3.33]]}}, "density": {"method": "The volume that VASP's r²SCAN gave after the learned potential's quench.", "known_error": "Against 31 measured amorphous metals it was 3% high on average, and its root-mean-square error in a change was 9%.", "g_per_cm3": 6.47}, "resistivity": {"method": "Calculated by the Kubo–Greenwood formula, in r²SCAN without spin, by our plane-wave PAW DFT code, at 500 eV on a shifted 3×3×3 mesh. The formula's delta function is broadened to a half-width of 0.1 eV at 1/e of its height. The conductivity is averaged over the axes. The structure is VASP's relaxed one, with no thermal motion, so the temperature enters only by the Fermi function. Spin–orbit coupling, localisation beyond the cell, and a real sample's impurities, voids and surfaces are left out.", "known_error": "It narrowly missed our bar on 93 measured amorphous metals with under 40% of Mn, Fe and Co. It was about 10% low on average, and the root-mean-square error of the logarithm was 26% (32% among films), against 53% for one constant. By a split made afterwards, the 71 that are based on transition metals give 21% against 28%, with 83% of clearly different pairs in the right order, where our bar is 85%. All ten that measure over 300 µΩ cm came out at 0.4 to 0.7 of that. Only one of the 93 held nitrogen, and none was a boride or phosphide of an early transition metal.", "cautions": ["Some of these results are doubtful; see the notes after them."], "at_300_k_microohm_cm": 219.0, "at_other_broadenings_microohm_cm": {"0.05 eV": 227.0, "0.2 eV": 214.0, "0.4 eV": 200.0}, "notes_on_the_results": {"cautions": ["In this cell, the program found no broadening at which the conductivity is level at 300 K.", "The ten checked alloys that were calculated at over 200 µΩ cm came out at 0.5 to 1.4 of their measured values, and mostly too low."]}}, "density_of_states": {"method": "Our sums over the same levels, in r²SCAN without spin, by our plane-wave PAW DFT code, each broadened by exp(−x²/s²) with s = 0.15 eV, and counting both spins.", "known_error": "It wasn't checked against measurements. A measured Sommerfeld coefficient is larger than the bare one, by the electrons' coupling to vibrations and spins.", "at_the_fermi_level_per_ev_and_atom": 0.78}, "run_times": ["r²SCAN ground state and Kubo–Greenwood sums in our DFT code (96 atoms): 238 s on 16 vCPUs (AMD EPYC)."]}